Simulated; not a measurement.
{"formula": "C18H16FNO2", "space_group": "P2_1", "property": "relaxed structure and formation energy", "method": {"name": "r²SCAN+rVV10", "program": "dft", "known_error": "On molecular and organic crystals with hydrogen in our tests, none with a Hubbard U, it put 14 formation energies 0.1 eV per atom below their measured enthalpies, and made volumes 5% too small, on average. Its competing phases and elements may have used any of our builds. Put on one zero, their energies agreed within 0.13 meV per atom in nine of ten, but about one magnetic run in fifty ended in another state."}, "notes": ["The hull is built from a list of measured and predicted phases of these elements, in the same method. Most of those were relaxed by a learned potential and then loosely by DFT, which in a few left the potential's cell as it was.", "The formation energy leaves out zero-point energy, which matters with so much hydrogen, and in our tests those of compounds rich in N–H bonds lay 0.06 to 0.19 eV per atom below their measured enthalpies.", "The cohesive energy is relative to free atoms, and not to free molecules.", "An organic compound can lie far above the hull and still keep, since its bonds change only over high barriers.", "The groups are judged by their atoms' distances, and leave out bonds to metals.", "A label such as C1 counts that element's sites, in the structure's order.", "The formation energy is relative to graphite, H₂ molecules, O₂ molecules, N₂ molecules and F₂ molecules.", "Our list of phases has no other structure of this formula, so none was compared.", "In a crystal of molecules, the gap in r²SCAN+rVV10 was typically 35 to 45% narrower than by G₀W₀ in our tests."], "structure": {"cell": {"a": 9.883, "b": 6.167, "c": 12.207, "beta": 105.52}, "sites": [["C", "2a", 0.0223, 0, 0.2126], ["C", "2a", 0.0286, 0.4165, 0.1239], ["C", "2a", 0.094, 0.7893, 0.9153], ["C", "2a", 0.0978, 0.5775, 0.8683], ["C", "2a", 0.1424, 0.1242, 0.2464], ["C", "2a", 0.1439, 0.3365, 0.2029], ["C", "2a", 0.1581, 0.145, 0.6075], ["C", "2a", 0.1662, 0.9602, 0.6728], ["C", "2a", 0.2122, 0.8638, 1], ["C", "2a", 0.2207, 0.45, 0.9066], ["C", "2a", 0.2553, 0.4618, 0.5266], ["C", "2a", 0.2749, 0.2639, 0.6003], ["C", "2a", 0.2722, 0.026, 0.3237], ["C", "2a", 0.2983, 0.8881, 0.7338], ["C", "2a", 0.3289, 0.7347, 0.0369], ["C", "2a", 0.3335, 0.5268, 0.9895], ["C", "2a", 0.4058, 0.1897, 0.6637], ["C", "2a", 0.4177, 0.0022, 0.7288], ["H", "2a", 0.0226, 0.838, 0.2473], ["H", "2a", 0.0309, 0.5782, 0.0894], ["H", "2a", 0.0712, 0.8743, 0.6746], ["H", "2a", 0.1669, 0.4406, 0.4518], ["H", "2a", 0.2085, 0.0238, 0.0362], ["H", "2a", 0.2236, 0.2903, 0.8697], ["H", "2a", 0.2374, 0.4351, 0.2312], ["H", "2a", 0.2318, 0.6044, 0.5712], ["H", "2a", 0.3075, 0.7421, 0.7847], ["H", "2a", 0.3546, 0.6512, 0.4345], ["H", "2a", 0.3951, 0.3847, 0.4346], ["H", "2a", 0.4183, 0.7923, 0.103], ["H", "2a", 0.427, 0.4278, 0.019], ["H", "2a", 0.4712, 0.5432, 0.5508], ["H", "2a", 0.5002, 0.2785, 0.6624], ["H", "2a", 0.4794, 0.4437, 0.2254], ["O", "2a", 0.2668, 0.8295, 0.3482], ["O", "2a", 0.3805, 0.1451, 0.3565], ["N", "2a", 0.3798, 0.5119, 0.4858], ["F", "2a", 0.0303, 0.2154, 0.5472]], "relaxed_in": "r²SCAN+rVV10", "before_relaxation": {"source": "a measured one from the Crystallography Open Database", "space_group": "P2_1", "cell": {"a": 10.01, "b": 6.179, "c": 12.767, "beta": 107.2}, "sites": [["C", "2a", 0.0252, 0, 0.2094], ["C", "2a", 0.0389, 0.4141, 0.1249], ["C", "2a", 0.0858, 0.7931, 0.9151], ["C", "2a", 0.094, 0.583, 0.8707], ["C", "2a", 0.1464, 0.119, 0.2454], ["C", "2a", 0.1519, 0.3298, 0.2033], ["C", "2a", 0.1558, 0.1653, 0.6156], ["C", "2a", 0.162, 0.9858, 0.6807], ["C", "2a", 0.2041, 0.8734, 0.9988], ["C", "2a", 0.2198, 0.4624, 0.9094], ["C", "2a", 0.2543, 0.4703, 0.5331], ["C", "2a", 0.2734, 0.2723, 0.6047], ["C", "2a", 0.2741, 0.018, 0.3253], ["C", "2a", 0.2928, 0.9055, 0.7381], ["C", "2a", 0.3229, 0.7511, 0.0353], ["C", "2a", 0.3313, 0.5447, 0.9897], ["C", "2a", 0.403, 0.1888, 0.6642], ["C", "2a", 0.4127, 0.0062, 0.7293], ["H", "2a", 0.0213, 0.8597, 0.2388], ["H", "2a", 0.0445, 0.5553, 0.0971], ["H", "2a", 0.079, 0.9185, 0.6862], ["H", "2a", 0.1668, 0.4553, 0.472], ["H", "2a", 0.2004, 0.0127, 0.0293], ["H", "2a", 0.2267, 0.3235, 0.8794], ["H", "2a", 0.2346, 0.4137, 0.2296], ["H", "2a", 0.2446, 0.5987, 0.5766], ["H", "2a", 0.3, 0.7814, 0.7834], ["H", "2a", 0.3545, 0.6226, 0.442], ["H", "2a", 0.3837, 0.3863, 0.4487], ["H", "2a", 0.4004, 0.8052, 0.0917], ["H", "2a", 0.4149, 0.4625, 0.0149], ["H", "2a", 0.4524, 0.529, 0.543], ["H", "2a", 0.486, 0.2581, 0.6601], ["H", "2a", 0.498, 0.45, 0.232], ["O", "2a", 0.2687, 0.8203, 0.3437], ["O", "2a", 0.3794, 0.1388, 0.3656], ["N", "2a", 0.3727, 0.5054, 0.4873], ["F", "2a", 0.0285, 0.2449, 0.559]]}}, "values": {"formation_energy_eV_per_atom": -0.209, "energy_above_hull_meV_per_atom": 179, "cohesive_energy_eV_per_atom": 5.14, "band_gap_eV": 3.18, "gap_is_direct": false, "least_direct_gap_eV": 3.19, "density_g_per_cm3": 1.38, "volume_Å3_per_atom": 9.43, "magnetic_order": "none", "covalent_groups_of_non_metals_per_formula_unit": {"C11H7O2": 1, "C7H9FN": 1}, "dimensions_of_bonding": 0, "is_polar": true, "nearest_neighbours_Å": {"H–N": 1.04, "C–H": 1.08, "C–O": 1.25, "C–F": 1.35, "C–C": 1.37}, "neighbours": {"C1, C2, C6, C8, C9, C10, C14, C15, C16, C17 and C18": "1 H at 1.08 to 1.09 Å and 2 C at 1.37 to 1.42 Å (C–C–C 118 to 121°)", "C3, C4, C5 and C12": "3 C at 1.38 to 1.50 Å", "C7": "1 F at 1.35 Å and 2 C at 1.38 and 1.39 Å", "C11": "2 H at 1.09 Å (107° apart), 1 N at 1.48 Å and 1 C at 1.50 Å (N–C–C 113°)", "C13": "2 O at 1.25 and 1.27 Å (125° apart) and 1 C at 1.50 Å", "H1, H2, H3, H4, H5, H6, H7, H8, H9, H12, H13, H15 and H16": "1 C at 1.08 to 1.09 Å", "H10, H11 and H14": "1 N at 1.04 to 1.05 Å, facing 1 O at 1.61 to 1.74 Å (N–H···O 162 to 168°)", "O1 and O2": "1 C at 1.25 to 1.27 Å", "N": "3 H (1 at 1.04 and 2 at 1.05 Å) and 1 C at 1.48 Å", "F": "1 C at 1.35 Å"}, "lowest_mixture_of_other_formulas": [{"formula": "C", "share_of_atoms": 0.421}, {"formula": "CH4", "space_group": "I-43m", "share_of_atoms": 0.263, "formation_energy_eV_per_atom": -0.258, "structure_is_from": "the Materials Project"}, {"formula": "H2O", "space_group": "R-3", "share_of_atoms": 0.158, "formation_energy_eV_per_atom": -1.067, "structure_is_from": "the Materials Project"}, {"formula": "NH4F", "space_group": "P-43m", "share_of_atoms": 0.158, "formation_energy_eV_per_atom": -0.962, "structure_is_from": "our own calculations"}], "energy_above_that_mixture_meV_per_atom": 179}, "measured": ["Measured at 100 K: a = 10.010 Å, b = 6.179 Å, c = 12.767 Å and β = 107.20° (Kobayashi et al., CrystEngComm, 2013; COD 7210035). The relaxed volume is 5.0% smaller. In the measured cell, the relaxed fractional coordinates put every atom but H within 0.22 Å of its measured place, and every H within 0.28 Å. A measured place of H is often rough, above all where it was found with X-rays, which hardly see H and put it too near the atom that it is bonded to."], "notes_on_the_results": {"notes": ["DFT reaches this structure both by itself and after a learned potential has taken the relaxation's first steps. No distortion of lower symmetry was looked for, except any that an order of spins or orbitals brings, so the crystal may be unstable against one.", "The strongest bonds, judged by their lengths, form separate C₁₁H₇O₂ and C₇H₉NF groups, and the shortest contact between those is H–O at 1.61 Å. Between atoms other than H it is O–N at 2.63 Å.", "The NH₄F in the mixture lies 11 meV per atom below a measured form, which is in space group P6_3mc (COD 2107259).", "No moments survive from a start with parallel spins.", "The band gap is indirect, from the zone-boundary point k = (0.5, 0, 0) to a point near k = (0.47, 0.37, 0.05). The least direct gap lies at a point near k = (0.49, 0.27, −0.02). Here k is in the reciprocal axes of the conventional cell."]}, "run_times": {"relaxation_and_ground_state": ["The learned potential PET-MAD, first guess at the structure, which DFT may not use (76 atoms): 79 s on 4 vCPUs (AMD EPYC).", "r²SCAN+rVV10 single point, 2 runs (76 atoms, 12 k-points, spin-polarised): 16 to 17 s each on 16 vCPUs (AMD EPYC).", "r²SCAN+rVV10 relaxation, 5 runs (76 atoms): from 14 s (18 k-points, 2 steps) to 74 s (12 k-points, 19 steps) on 16 vCPUs, summing to 3.8 min.", "r²SCAN+rVV10 single point with band energies, 3 runs (76 atoms, 18 k-points): from 18 s (bands at 17 k-points) to 66 s (bands at 57 k-points) on 16 vCPUs, summing to 1.8 min.", "Together these used 1.7 vCPU-hours."]}}